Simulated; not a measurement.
{"film": "Mo", "face": "Mo(110)", "precursor": "Mo(N(CH3)2)4", "co_reactants": ["H2O"], "about": "A calculated cycle of thermal atomic layer deposition (ALD), in growth on one face of the film itself, so it says nothing of nucleation on another material. Its values are calculated, and use a measurement only where they say so. The precursor and the process may never have been tried, and volatility wasn't calculated. * marks an adsorbed species, (g) a gas and (s) a solid. Formulas show which atoms are joined, and no multiple bonds.", "caveat": "In rev-vdW-DF2's tests of this slab with Cl, CO and an adatom, a finer k-mesh than the energies' moved an energy of adsorption by up to 0.03 eV (1.5%), a wider cell (where the site was the same) by 0.02 eV (0.8%), and more held layers by 0.02 eV (0.9%), where the percentages are of those energies' mean size.", "series": ["Thermal ALD on Mo(110) with H2O, in which the metal's precursor changes", "Thermal ALD on Mo(110) from Mo(N(CH3)2)4, in which the co-reactant changes", "Thermal ALD from Mo(N(CH3)2)4 and H2O, in which the film or its face changes"], "conditions": "Mo(N(CH3)2)4 at 10 Pa for 2 s, then H2O at 100 Pa for 10 s, each followed by 5 s in vacuum.", "method": {"slab": "The slab was cut from the crystal at rev-vdW-DF2's lattice (a = 3.149 Å), and is 6.7 Å thick, with its lowest 50% of atoms held.", "dft": "Plane-wave PAW DFT in our DFT code. Each adsorbed fragment and each step was calculated alone on a slab about 11 to 14 Å wide. Learned potentials proposed poses and paths, and rev-vdW-DF2 gave the structures and the adsorbates' harmonic vibrations. r²SCAN+rVV10, optB88-vdW and RPBE are single points on those. optB88-vdW is close kin to rev-vdW-DF2, so their agreement shows little. RPBE has no dispersion, and can leave a molecule unbound on those structures, which acts as a false barrier to its landing, so its kinetics means little for bulky precursors.", "network": "The steps were listed by rule: the loss of each ligand, the scissions of small fragments, chosen transfers of H and of ligands, and the ways to volatile products. A step outside that list may be faster. A metal complex or silane that any of our cycles doses is taken only in the pose in which it lands, even where a step makes it on the face. Some have a form that is lower by 0.2 to about 2 eV, so such a step can be far too slow. A larger ligand breaks down only by the one or two routes that a rough search with the learned potential PET-MAD found easiest, and takes H in one order. That choice matters: for one Ru precursor, adding other cycles' carbon fragments cut the growth 7 to 600 times, and the precursor's own deposition thousands of times.", "rates": "Harmonic transition-state theory, on the adsorbates' own modes less a saddle's lowest, with those under 50 cm⁻¹ raised to that, and ideal gases with their full entropy. There's no tunnelling, and equivalent paths count once. Diffusion and a molecule's landing in its adsorbed state are assumed to have no barrier. An atom joins or leaves a solid, with no barrier, as a bare adatom. On a flat face a lone one usually lies well above the solid, so the last ligand may leave more easily at a real step or island. A metal atom can also do so with one of the face's O, as at a kink, and in a further run with one halogen. Either can give etching, which may or may not be real. Where DFT's layers of a compound film's own elements, or of Al or Zn, gather into islands, atoms also pass straight between those and the solids, which can speed etching as well as growth, though a step's values are a lone adatom's. Other atoms first have to leave theirs.", "simulation": "Our own mean-field rate equations, with 15 sites a nm² and nothing fitted to measurements, ran from the clean face for up to 100 cycles. Residues can go on building up for thousands, so even a growth that isn't marked as still changing may later fall, or stop. By-products never return, one with a metal, Si or B but no C or H leaves no faster than its vapour pressure in that functional allows (where it isn't also a reactant, and the calculated solids and 100 Pa of O2 can make it up; RPBE's is often many powers of ten above the others', and can give false etching), and the face keeps its structure. In a cycle, residues stay on top and block the face, and a solid that their chemical potentials favour is only noted. The precursor was also run by itself, on the steps that all its cycles on this face share, and once more with its metal's carbides, nitrides, oxides and phosphides free to grow and one atomic layer of the film within reach. Any carbon of its own can also become graphite, with no barrier, in a third such run, and in no other. In those three its own O, and its N except on a nitride, are crowded as its other fragments are. No other solid has a surface of its own, so the model can miss the growth of an oxide that ends a real window. The cycles ended sooner only where they repeated exactly, or were very slow to integrate. Any others are marked as still changing if their deposit varied by over 5% plus 0.005 atoms a nm² in the last 30, unless they swing. A swing's mean can depend on the time steps. Bare foreign adatoms that are under 1e-20 a site name no solid, unless the face also holds islands of them, or bare carbon chains.", "crowding": "A fragment's binding weakens as in DFT's layers of it, or of one with the same two or more atoms other than H, and steeply beyond the densest, which a small cell can make too sharp for a large ligand. Any other, and NH3, is raised by the layer's spreading pressure times its van der Waals footprint, and if it's volatile by at most its binding. Any attraction in DFT's layers is left out, unless single atoms gather into islands. A gas with a calculated vapour pressure counts as volatile above 1e-4 Pa, a sharp switch that can itself start or stop the growth. Only this cycle's own layers lend their curves, so another cycle on this face may crowd the same fragment differently. A molecule that may lie on top of the layer takes almost no room, so one that evaporates slowly can pile up past a layer. A metal complex's saddle is raised as its reactants are, and any other by the mean of its two sides. There are no hydrogen bonds between unlike species, so NH3 and H2O are hindered too much. In 5678 of our rev-vdW-DF2 calculations of a fragment or a saddle in a layer of another, made after this rule was chosen, the mean rise was 0.52 eV, and 0.80 eV by this rule, whose mean error was 0.50 eV (77% of the rises' mean size). 40% of those layers were of O, CO, Cl or F, and 75% on pure metals. A full layer can jam, since a step's products need their whole size in it, which can give a false lack of growth. Growth can be very sensitive to those sizes: making one residue 7% smaller cut one cycle's a hundredfold, and giving fragments that differ only in H their own sizes, in place of one, moved some onsets by over 200 K, in several functionals alike. The model also assumes that H crowds only H, that bare metal atoms crowd only each other, that a co-reactant's own O, N, halogen, Si, B, Al or Zn species crowd only each other (but for O beside a halide or oxide precursor), and that all the rest crowd each other. In DFT's layers those groups do crowd each other. The assumption stands in for a real layer's defects and for reactions on top of it, so the groups' amounts can add up to more than a real face holds. One further run has a single group. Where a layer was calculated in two cells, and its lone fragment binds more strongly in the wider one than in the narrower, that gain is left out, as is any smaller repulsion."}, "checks_against_measurements": ["This model missed our pass mark against published processes (70% of each outcome right, and temperatures within 50 K, better than guessing their median and 75% in order). So did an earlier version, whose cases guided its changes. It ran at its own doses, on flat faces, and is fitted to no case, but wasn't built blind to any. Growth counted, self-limited or not, at any temperature that the paper tried, unless one foreign solid stayed favoured. The figures are rev-vdW-DF2's. Its new cases are too few for a pass. Of 6 processes that grew the metal, it grew it in 3, but all of those are just old cases with one more dose. In 6 that grew an oxide or a nitride, it grew no metal, but nothing else either. For 7 precursors, its temperatures of decomposition were a mean 219 K from the published ones (42% of the absolute temperature; +162 K with its sign), or 120 K (23%; +40 K) if their carbon can become graphite, against 85 K for guessing their median. Many of the published ones are only upper bounds, and one is disputed. On the old cases, which are no test of the changes, it grew the metal in 19 of the 24 that did (RPBE in 4, and rev-vdW-DF2 in 2 if every adsorbate crowds every other), and wrongly in 3 of the 11 that didn't. It was off by 78 K (16%; +58 K) in 18 lowest reported temperatures of growth, against 47 K for guessing, and by 267 K (50%; +255 K) in 8 of decomposition, or 126 K (24%; +37 K) with graphite, against 86 K. Temperatures outside 50 to 650 °C count as those ends, and without graphite 9 of the 15 precursors didn't decompose below 650 °C. Most of the processes that grew the metal burn the ligands of Ru, Rh or Ir, and none confirms the model's growth from a chloride, or of a silicide or an aluminide.", "Against the tabulated enthalpies of 26 whole reactions of 12 precursors (halides, carbonyls and RuO₄), for each molecule of precursor, the mean absolute error was 1.57 eV (47% of the mean size) in rev-vdW-DF2, 1.59 (47%) in r²SCAN+rVV10, 1.94 (57%) in optB88-vdW and 1.76 (52%) in RPBE. Every one was too far uphill in every method, so the methods' spread doesn't show this error. VASP repeated three of them in all but RPBE, and was a further 0.05 to 0.36 eV uphill (2% to 13% of the error). In rev-vdW-DF2, 93 differences between them of over 0.3 eV (5.1 on average) were 15% off, and 95% had the right sign. So rev-vdW-DF2 missed our pass mark (0.5 eV and 15%). For 3 that burn two precursors' ligands, the mean absolute error was 5.53 eV (8.9% of the mean size) in rev-vdW-DF2, 4.46 (7.1%) in r²SCAN+rVV10, 5.67 (9.1%) in optB88-vdW and 4.88 (7.8%) in RPBE. So rev-vdW-DF2 missed our pass mark (the same).", "Against 15 barriers of small molecules on Ru, Rh, Ir and NiAl, derived from measurements (three are those of functionals that match molecular beams, one of them RPBE), the mean absolute error was 0.41 eV (46% of the mean size) in rev-vdW-DF2, 0.50 (55%) in r²SCAN+rVV10, 0.35 (39%) in optB88-vdW and 0.16 (18%) in RPBE. On average rev-vdW-DF2 put the 7 from the gas 0.56 eV (77%) too low, the 5 splittings on the surface 0.29 eV (31%) too low and the 3 recombinations 0.28 eV (22%) too high. In rev-vdW-DF2, 29 differences between them of over 0.2 eV (0.87 on average) were 58% off, and 86% had the right sign. So rev-vdW-DF2 missed our pass mark (0.2 eV and 25%, with differences under 50% off and 85% right in sign). RPBE met it. Trends between faces are barely tested. No measured case had a halogen, a precursor or a large ligand, or was on Mo or a silicide.", "Against 9 binding energies of H, O and small molecules on Ru, Rh and Ir, derived from measurements, the mean absolute error was 0.33 eV (29% of the mean size) in rev-vdW-DF2, 0.49 (43%) in r²SCAN+rVV10, 0.33 (29%) in optB88-vdW and 0.29 (25%) in RPBE. In rev-vdW-DF2, all of them were too strong. RPBE's error is mostly that of NH₃ and two alkanes, which it binds too weakly or not at all. In rev-vdW-DF2, 7 differences between them of over 0.2 eV (0.61 on average) were 25% off, and 100% had the right sign. So rev-vdW-DF2 missed our pass mark (0.2 eV and 25%, with differences under 50% off and 85% right in sign). Trends between faces are barely tested. No measured case had a halogen, a precursor or a large ligand, or was on Mo or a compound."], "this_network": {"fragments": 62, "steps": {"with a saddle": 105, "with no saddle on their lowest proposed path": 1, "with an estimated top": 3}, "layers": 17}, "how_steps_are_given": "Each functional's list is the reaction energy and the barrier (electronic, in eV), and log10 of the rate constant per second at 200, 300 and 400 °C. All are for the bare face, and count from reactants that lie apart, so crowding changes them. A rate is the constant times each reactant's coverage, and a landing's is for one site at its dose's pressure. The bonds and the prefactor are rev-vdW-DF2's, and the prefactor goes with the electronic barrier at 300 °C. The lists of fastest steps rank only scissions, chosen transfers and desorption, and not additions or most other reverse steps, which may be faster.", "cycle": {"simulation": "rev-vdW-DF2's at 525 °C", "outcome": "self-limited growth", "its last cycle's balance for each Mo atom, to two figures, without traces but with side reactions, which an endless supply of gas can make huge": "Mo(N(CH3)2)4(g) + 9.5 H2O(g) → Mo(s) + 1.5 CO2(g) + 6.5 CO(g) + 22 H2(g) + 2 N2(g)", "route": "One closed route along that cycle's net flows, for one unit of Mo. Others run beside it, so its net reaction needn't be the balance.", "net": {"reaction": "Mo(N(CH3)2)4(g) + 8 H2O(g) → Mo(s) + 8 CO(g) + 20 H2(g) + 2 N2(g)", "electronic energy, and free energy at 200, 300 and 400 °C with each gas at 1 bar, in eV": {"rev-vdW-DF2": [16.18, -1.07, -3.77, -6.51], "r²SCAN+rVV10": [18.3, 1.05, -1.65, -4.39], "optB88-vdW": [15.31, -1.94, -4.64, -7.38], "RPBE": [14.03, -3.22, -5.92, -8.66]}, "agreement": "The functionals agree on the sign at 300 °C, where they differ by up to 4.27 eV, or 107% of its mean size.", "by_other_methods": {"about": "Enthalpy at 298 K, partly from measurement. The gases and the solid's free atoms are in each method, in Gaussians, with rev-vdW-DF2's vibrations. The atoms condense by their elements' measured enthalpies of sublimation (CRC Handbook, 2000), and a compound forms from its elements in rev-vdW-DF2. It has no spin–orbit coupling, whose lowering of a heavy atom would put deposition further downhill. No rate or simulation uses it. Against the tabulated enthalpies of 12 reductions of gaseous halides and oxides by H₂, the mean absolute error was 0.46 eV (20% of the mean size) in ωB97M-V, 0.55 (23%) in ωB97M(2) and 0.35 (15%) in CCSD(T). So ωB97M-V missed our pass mark (0.5 eV and 15%). On the 26 reactions by which the slabs' methods were checked, the mean absolute error was 0.72 eV (21% of the mean size) in ωB97M-V, 0.85 (25%) in ωB97M(2) and 0.32 (9.4%) in CCSD(T). On the 3 that burn ligands, the mean absolute error was 1.68 eV (2.7% of the mean size) in ωB97M-V, 1.68 (2.7%) in ωB97M(2) and 0.32 (2.1%) in CCSD(T) (on the 1 that gave a value). No scored case had Rh or Ir.", "enthalpy_at_25_°C_eV": {"CCSD(T)": 9.55, "ωB97M-V": 10.2, "ωB97M(2)": 10.01}}}, "doses": [{"dose": "Mo(N(CH3)2)4", "sum": "Mo(N(CH3)2)4(g) + 8 O* → Mo(s) + 8 CO(g) + 12 H2(g) + 2 N2(g)", "steps": [{"step": "Mo(N(CH3)2)4(g) → Mo(N(CH3)2)4*", "rev-vdW-DF2": [-4.01, 0.0, 3.7, 3.6, 3.6], "r²SCAN+rVV10": [-4.4, 0.0, 3.7, 3.6, 3.6], "optB88-vdW": [-3.98, 0.0, 3.7, 3.6, 3.6], "RPBE": [-0.48, 0.0, -0.5, -1.3, -1.8]}, {"step": "Mo(N(CH3)2)4* → Mo(N(CH3)2)3* + N(CH3)2*", "rev-vdW-DF2": [-1.55, 0.05, 12.4, 12.5, 12.6], "r²SCAN+rVV10": [-1.57, 0.05, 12.4, 12.5, 12.5], "optB88-vdW": [-1.57, 0.04, 12.5, 12.6, 12.6], "RPBE": [-2.1, 0.0, 13.0, 13.1, 13.1], "bonds_at_the_saddle": "Mo–N 2.77 Å", "log10_prefactor": 12.9}, {"step": "Mo(N(CH3)2)3* → Mo(N(CH3)2)2* + N(CH3)2*", "rev-vdW-DF2": [-0.82, 0.54, 7.4, 8.4, 9.0], "r²SCAN+rVV10": [-0.87, 0.54, 7.3, 8.3, 9.0], "optB88-vdW": [-0.78, 0.54, 7.3, 8.3, 9.0], "RPBE": [-0.64, 0.5, 7.8, 8.7, 9.3], "bonds_at_the_saddle": "Mo–N 2.90 Å", "log10_prefactor": 13.1}, {"step": "Mo(N(CH3)2)2* → Mo(CH3NCH2)(N(CH3)2)* + H*", "rev-vdW-DF2": [-0.77, 0.82, 5.5, 6.7, 7.5], "r²SCAN+rVV10": [-0.88, 0.84, 5.3, 6.5, 7.4], "optB88-vdW": [-0.64, 0.95, 4.1, 5.6, 6.6], "RPBE": [-0.55, 1.03, 3.3, 4.9, 6.0], "bonds_at_the_saddle": "C–H 1.37 Å", "log10_prefactor": 13.9}, {"step": "Mo(CH3NCH2)(N(CH3)2)* → Mo(N(CH3)2)* + CH3NCH2*", "rev-vdW-DF2": [0.54, 0.98, 2.6, 4.5, 5.8], "r²SCAN+rVV10": [0.56, 1.04, 2.1, 4.0, 5.3], "optB88-vdW": [0.53, 0.95, 2.9, 4.7, 6.0], "RPBE": [0.47, 0.94, 3.2, 4.9, 6.1], "bonds_at_the_saddle": "Mo–N 2.92 Å", "log10_prefactor": 13.1}, {"step": "Mo(N(CH3)2)* → Mo* + N(CH3)2*", "rev-vdW-DF2": [-0.13, 0.48, 7.9, 8.7, 9.4], "r²SCAN+rVV10": [-0.15, 0.46, 8.1, 9.0, 9.5], "optB88-vdW": [-0.12, 0.48, 7.9, 8.7, 9.3], "RPBE": [-0.07, 0.55, 7.1, 8.1, 8.8], "bonds_at_the_saddle": "Mo–N 2.54 Å", "log10_prefactor": 13.0}, {"step": "N(CH3)2* → CH3NCH2* + H*", "times": "3", "rev-vdW-DF2": [-0.8, 0.67, 7.1, 8.1, 8.8], "r²SCAN+rVV10": [-0.91, 0.65, 7.3, 8.3, 8.9], "optB88-vdW": [-0.7, 0.78, 5.9, 7.1, 8.0], "RPBE": [-0.68, 0.76, 6.1, 7.3, 8.1], "bonds_at_the_saddle": "C–H 1.40 Å", "log10_prefactor": 14.0}, {"step": "CH3NCH2* → CH3NCH* + H*", "times": "4", "rev-vdW-DF2": [-0.65, 0.35, 10.7, 11.2, 11.5], "r²SCAN+rVV10": [-0.75, 0.35, 10.7, 11.2, 11.5], "optB88-vdW": [-0.62, 0.38, 10.4, 10.9, 11.3], "RPBE": [-0.59, 0.38, 10.4, 10.9, 11.3], "bonds_at_the_saddle": "C–H 1.55 Å", "log10_prefactor": 14.3}, {"step": "CH3NCH* → CH3N* + CH*", "times": "4", "rev-vdW-DF2": [-1.0, 0.79, 5.2, 6.6, 7.6], "r²SCAN+rVV10": [-1.09, 0.85, 4.6, 6.1, 7.2], "optB88-vdW": [-1.04, 0.75, 5.6, 7.0, 7.9], "RPBE": [-1.05, 0.79, 5.2, 6.6, 7.6], "bonds_at_the_saddle": "C–N 1.96 Å", "log10_prefactor": 13.5}, {"step": "CH3N* → CH2N* + H*", "times": "4", "rev-vdW-DF2": [-0.17, 0.48, 8.4, 9.0, 9.5], "r²SCAN+rVV10": [-0.22, 0.47, 8.4, 9.0, 9.5], "optB88-vdW": [-0.12, 0.54, 7.6, 8.4, 9.0], "RPBE": [-0.05, 0.58, 7.2, 8.1, 8.7], "bonds_at_the_saddle": "C–H 1.56 Å", "log10_prefactor": 13.2}, {"step": "CH2N* → HCN* + H*", "times": "4", "rev-vdW-DF2": [-0.71, 0.38, 10.4, 10.9, 11.2], "r²SCAN+rVV10": [-0.86, 0.31, 11.2, 11.5, 11.8], "optB88-vdW": [-0.62, 0.48, 9.3, 10.0, 10.5], "RPBE": [-0.59, 0.49, 9.3, 9.9, 10.4], "bonds_at_the_saddle": "C–H 1.35 Å", "log10_prefactor": 14.2}, {"step": "HCN* → CN* + H*", "times": "4", "rev-vdW-DF2": [-0.12, 1.12, 2.9, 4.8, 6.1], "r²SCAN+rVV10": [-0.18, 1.14, 2.7, 4.6, 5.9], "optB88-vdW": [-0.11, 1.14, 2.7, 4.6, 5.9], "RPBE": [-0.08, 1.16, 2.5, 4.4, 5.8], "bonds_at_the_saddle": "C–H 1.65 Å", "log10_prefactor": 14.6}, {"step": "CN* → C* + N*", "times": "4", "rev-vdW-DF2": [-0.51, 1.45, -1.8, 0.8, 2.7], "r²SCAN+rVV10": [-0.58, 1.51, -2.5, 0.3, 2.2], "optB88-vdW": [-0.52, 1.43, -1.6, 1.0, 2.8], "RPBE": [-0.43, 1.41, -1.4, 1.2, 3.0], "bonds_at_the_saddle": "C–N 1.88 Å", "log10_prefactor": 13.6}, {"step": "CH* → C* + H*", "times": "4", "rev-vdW-DF2": [-0.01, 1.11, 2.3, 4.2, 5.5], "r²SCAN+rVV10": [-0.03, 1.18, 1.5, 3.5, 4.9], "optB88-vdW": [0.04, 1.17, 1.6, 3.6, 5.0], "RPBE": [0.16, 1.24, 0.9, 3.0, 4.5], "bonds_at_the_saddle": "C–H 1.53 Å", "log10_prefactor": 13.9}, {"step": "C* + O* → CO*", "times": "8", "rev-vdW-DF2": [1.73, 2.56, -13.8, -9.0, -5.7], "r²SCAN+rVV10": [1.88, 2.79, -16.1, -11.0, -7.4], "optB88-vdW": [1.71, 2.54, -13.5, -8.8, -5.5], "RPBE": [1.4, 2.42, -12.3, -7.8, -4.7], "bonds_at_the_saddle": "C–O 1.88 Å", "log10_prefactor": 13.5}, {"step": "CO* → CO(g)", "times": "8", "rev-vdW-DF2": [1.97, 1.97, -4.7, -1.1, 1.4], "r²SCAN+rVV10": [2.17, 2.17, -6.7, -2.8, -0.1], "optB88-vdW": [1.91, 1.91, -4.0, -0.5, 1.8], "RPBE": [1.45, 1.45, 0.9, 3.5, 5.3], "log10_prefactor": 16.2}, {"step": "2 N* → N2*", "times": "2", "rev-vdW-DF2": [1.97, 2.59, -13.7, -8.9, -5.6], "r²SCAN+rVV10": [2.1, 2.78, -15.8, -10.7, -7.0], "optB88-vdW": [2.07, 2.63, -14.1, -9.3, -5.8], "RPBE": [2.01, 2.6, -13.8, -9.0, -5.6], "bonds_at_the_saddle": "N–N 1.82 Å", "log10_prefactor": 13.8}, {"step": "N2* → N2(g)", "times": "2", "rev-vdW-DF2": [1.61, 1.61, -0.6, 2.4, 4.4], "r²SCAN+rVV10": [1.8, 1.8, -2.6, 0.7, 3.0], "optB88-vdW": [1.5, 1.5, 0.6, 3.3, 5.2], "RPBE": [0.78, 0.78, 8.3, 9.7, 10.6], "log10_prefactor": 16.5}, {"step": "2 H* → H2*, with no saddle by assumption", "times": "12", "note": "Many starts of H2* fell apart as they relaxed on the learned potential PET-MAD, so the simulation lets it split and rejoin with no saddle, beside any path that has one. DFT didn't test that.", "reaction_energy_eV": {"rev-vdW-DF2": 1.01, "r²SCAN+rVV10": 1.13, "optB88-vdW": 0.99, "RPBE": 0.95}}, {"step": "H2* → H2(g)", "times": "12", "rev-vdW-DF2": [0.4, 0.4, 10.5, 11.1, 11.6], "r²SCAN+rVV10": [0.49, 0.49, 9.5, 10.3, 10.9], "optB88-vdW": [0.35, 0.35, 11.0, 11.6, 11.9], "RPBE": [0.21, 0.21, 12.6, 12.8, 13.0], "log10_prefactor": 14.7}, {"step": "Mo* → Mo(s)", "reaction_energy_eV": {"rev-vdW-DF2": -1.12, "r²SCAN+rVV10": -1.18, "optB88-vdW": -1.03, "RPBE": -0.99}}]}, {"dose": "H2O", "sum": "8 H2O(g) → 8 H2(g) + 8 O*", "steps": [{"step": "H2O(g) → H2O*", "times": "8", "rev-vdW-DF2": [-0.68, 0.0, 5.3, 5.2, 5.2], "r²SCAN+rVV10": [-0.79, 0.0, 5.3, 5.2, 5.2], "optB88-vdW": [-0.69, 0.0, 5.3, 5.2, 5.2], "RPBE": [-0.29, 0.0, 5.3, 5.2, 5.2]}, {"step": "H2O* → OH* + H*", "times": "8", "rev-vdW-DF2": [-1.43, 0.37, 9.9, 10.3, 10.5], "r²SCAN+rVV10": [-1.58, 0.37, 9.9, 10.3, 10.5], "optB88-vdW": [-1.45, 0.4, 9.5, 10.0, 10.3], "RPBE": [-1.17, 0.54, 8.1, 8.8, 9.3], "bonds_at_the_saddle": "O–H 1.19 Å", "log10_prefactor": 13.5}, {"step": "OH* → H* + O*", "times": "8", "rev-vdW-DF2": [-1.12, 0.65, 8.0, 8.9, 9.6], "r²SCAN+rVV10": [-1.17, 0.69, 7.6, 8.6, 9.3], "optB88-vdW": [-1.12, 0.7, 7.4, 8.5, 9.2], "RPBE": [-1.11, 0.64, 8.1, 9.0, 9.7], "bonds_at_the_saddle": "O–H 1.16 Å", "log10_prefactor": 14.6}, {"step": "2 H* → H2*, with no saddle by assumption", "times": "8", "values": "as above"}, {"step": "H2* → H2(g)", "times": "8", "values": "as above"}]}]}, "competing_reactions": {"fastest_steps_of_each_reactant_and_ligand": {"Mo(N(CH3)2)4*": [{"step": "Mo(N(CH3)2)4* → Mo(N(CH3)2)3* + N(CH3)2*", "values": "as above"}, {"step": "Mo(N(CH3)2)4* → Mo(CH3NCH2)(N(CH3)2)3* + H*", "rev-vdW-DF2": [-1.2, 0.39, 10.0, 10.6, 10.9], "r²SCAN+rVV10": [-1.3, 0.44, 9.6, 10.2, 10.6], "optB88-vdW": [-1.07, 0.45, 9.4, 10.0, 10.5], "RPBE": [-1.12, 0.21, 11.9, 12.1, 12.3], "bonds_at_the_saddle": "C–H 1.51 Å", "log10_prefactor": 14.0}, {"step": "Mo(N(CH3)2)4* + H* → Mo(N(CH3)2)3* + HN(CH3)2*", "rev-vdW-DF2": [-0.8, 1.39, -1.6, 1.0, 2.8], "r²SCAN+rVV10": [-0.75, 1.47, -2.4, 0.3, 2.2], "optB88-vdW": [-0.86, 1.42, -2.0, 0.6, 2.5], "RPBE": [-1.62, 1.33, -1.0, 1.5, 3.2], "bonds_at_the_saddle": "Mo–N 2.28 Å, N–H 1.35 Å", "log10_prefactor": 13.2}, {"step": "Mo(N(CH3)2)4* → Mo(N(CH3)2)4(g)", "rev-vdW-DF2": [4.01, 4.01, -20.4, -13.1, -7.9], "r²SCAN+rVV10": [4.4, 4.4, -24.6, -16.5, -10.9], "optB88-vdW": [3.98, 3.98, -20.1, -12.8, -7.7], "RPBE": [0.48, 0.48, 13.0, 13.1, 13.1], "log10_prefactor": 22.2}], "H2O*": [{"step": "H2O* + O* → 2 OH*", "rev-vdW-DF2": [-0.32, 0.23, 10.3, 10.5, 10.6], "r²SCAN+rVV10": [-0.41, 0.2, 10.6, 10.8, 10.9], "optB88-vdW": [-0.34, 0.25, 10.1, 10.3, 10.5], "RPBE": [-0.06, 0.45, 7.9, 8.5, 9.0], "bonds_at_the_saddle": "O–H 1.19 Å, H–O 1.23 Å", "log10_prefactor": 12.5}, {"step": "H2O* → OH* + H*", "values": "as above"}, {"step": "H2O* → H2O(g)", "rev-vdW-DF2": [0.68, 0.68, 8.4, 9.4, 10.2], "r²SCAN+rVV10": [0.79, 0.79, 7.2, 8.5, 9.3], "optB88-vdW": [0.69, 0.69, 8.3, 9.4, 10.1], "RPBE": [0.29, 0.29, 12.5, 12.9, 13.1], "log10_prefactor": 15.4}], "N(CH3)2*": [{"step": "N(CH3)2* + H2O* → HN(CH3)2* + OH*", "rev-vdW-DF2": [-0.69, 0.43, 7.6, 8.4, 8.9], "r²SCAN+rVV10": [-0.76, 0.46, 7.3, 8.2, 8.8], "optB88-vdW": [-0.74, 0.41, 7.8, 8.6, 9.1], "RPBE": [-0.69, 0.36, 8.4, 9.0, 9.5], "bonds_at_the_saddle": "O–H 0.99 Å, N–H 2.20 Å", "log10_prefactor": 12.2}, {"step": "N(CH3)2* → CH3NCH2* + H*", "values": "as above"}]}, "the_precursor_alone": {"about": "One dose and purge of the precursor on the clean face at 400 °C, in rev-vdW-DF2's simulation.", "gases_given_off_less_taken_up_per_nm2": {"H2(g)": 12, "Mo(N(CH3)2)4(g)": -1.0, "N2(g)": 0.11}, "left_on_each_nm2": {"N*": 3.9, "C2*": 3.8, "C*": 0.65}, "one_of_its_routes": "Mo(N(CH3)2)4(g) → Mo(s) + 12 H2(g) + 4 C2* + 4 N*", "steps": [{"step": "Mo(N(CH3)2)4(g) → Mo(N(CH3)2)4*", "values": "as above"}, {"step": "Mo(N(CH3)2)4* → Mo(N(CH3)2)3* + N(CH3)2*", "values": "as above"}, {"step": "Mo(N(CH3)2)3* → Mo(N(CH3)2)2* + N(CH3)2*", "values": "as above"}, {"step": "Mo(N(CH3)2)2* → Mo(CH3NCH2)(N(CH3)2)* + H*", "values": "as above"}, {"step": "Mo(CH3NCH2)(N(CH3)2)* → Mo(N(CH3)2)* + CH3NCH2*", "values": "as above"}, {"step": "Mo(N(CH3)2)* → Mo* + N(CH3)2*", "values": "as above"}, {"step": "N(CH3)2* → CH3NCH2* + H*", "times": "3", "values": "as above"}, {"step": "CH3NCH2* → CH3NCH* + H*", "times": "4", "values": "as above"}, {"step": "CH3NCH* → CH3N* + CH*", "times": "4", "values": "as above"}, {"step": "CH3N* → CH2N* + H*", "times": "4", "values": "as above"}, {"step": "CH2N* → HCN* + H*", "times": "4", "values": "as above"}, {"step": "HCN* → CN* + H*", "times": "4", "values": "as above"}, {"step": "CN* → C* + N*", "times": "4", "values": "as above"}, {"step": "CH* → C* + H*", "times": "4", "values": "as above"}, {"step": "2 C* → C2*", "times": "4", "rev-vdW-DF2": [-0.13, 1.65, -4.3, -1.3, 0.9], "r²SCAN+rVV10": [-0.1, 1.72, -5.0, -1.9, 0.4], "optB88-vdW": [-0.21, 1.57, -3.5, -0.6, 1.4], "RPBE": [-0.35, 1.39, -1.5, 1.1, 2.8], "bonds_at_the_saddle": "C–C 2.06 Å", "log10_prefactor": 13.2}, {"step": "2 H* → H2*, with no saddle by assumption", "times": "12", "values": "as above"}, {"step": "H2* → H2(g)", "times": "12", "values": "as above"}, {"step": "Mo* → Mo(s)", "values": "as above"}]}, "by_thermodynamics": {"about": "Each reactant's most favourable overall reaction by itself or with the film, whatever its rate, among the calculated solids and this network's gases, by rev-vdW-DF2's free energy at 300 °C.", "Mo(N(CH3)2)4": {"reaction": "23 Mo(s) + Mo(N(CH3)2)4(g) → 8 Mo2C(s) + 4 Mo2N(s) + 12 H2(g)", "electronic energy, and free energy at 200, 300 and 400 °C with each gas at 1 bar, in eV": {"rev-vdW-DF2": [-6.61, -15.47, -16.73, -18.03], "r²SCAN+rVV10": [-4.98, -13.84, -15.09, -16.4], "optB88-vdW": [-6.14, -14.99, -16.25, -17.55], "RPBE": [-2.38, -11.24, -12.49, -13.79]}, "agreement": "The functionals agree on the sign at 300 °C, where they differ by up to 4.24 eV, or 28% of its mean size."}, "H2O": {"reaction": "1/2 Mo(s) + H2O(g) → 1/2 MoO2(s) + H2(g)", "electronic energy, and free energy at 200, 300 and 400 °C with each gas at 1 bar, in eV": {"rev-vdW-DF2": [-0.71, -0.67, -0.63, -0.59], "r²SCAN+rVV10": [-0.76, -0.72, -0.67, -0.63], "optB88-vdW": [-0.9, -0.86, -0.81, -0.77], "RPBE": [-0.23, -0.19, -0.15, -0.11]}, "agreement": "The functionals agree on the sign at 300 °C, where they differ by up to 0.66 eV, or 117% of its mean size."}}, "decomposition_in_the_gas": {"method": "Single points in Gaussian bases in our DFT code, on PBE0-D3(BJ) structures, for the single steps that a search with the learned potential OrbMol-v2 found likeliest. Saddles have transition-state theory's rates, and bonds that break without one a ceiling, from rejoining at every collision. The rates are for 10 Pa of the vapour in 100 Pa of N2, and are forward ones alone, so less is lost where the products rejoin. Surfaces, chains and routes of several steps aren't counted, and can be far faster. Against 5 measured rates of silanes' and aluminium alkyls' eliminations at high pressure, the rates were off by a mean factor of 18.1 in ωB97M-V, 19.8 in PBE0-D3(BJ) and 86.0 in r²SCAN-D4. As free-energy barriers, in ωB97M-V, 8 differences between them of over 0.2 eV (0.68 on average) were 29% off, and 100% had the right sign. So ωB97M-V missed our pass mark (tenfold, with differences under 50% off and 85% right in sign). No transition metal's rate was checked, nor the slowing at low pressure. These rates aren't in the simulation.", "Mo(N(CH3)2)4": {"fastest_at_400_°C": "Mo(N(CH3)2)4 → Mo(N(CH3)2)3(CH3N) + CH3", "log10 of a ceiling on the calculated channels' forward rate per second at 200, 300 and 400 °C": {"ωB97M-V": [-1.0, 2.5, 5.1], "PBE0-D3(BJ)": [0.7, 4.1, 6.2], "r²SCAN-D4": [4.8, 6.6, 6.8], "ωB97M(2)": [0.7, 4.1, 6.2]}}, "H2O": {"fastest_at_400_°C": "H2O → OH + H", "log10 of a ceiling on the calculated channels' forward rate per second at 200, 300 and 400 °C": {"ωB97M-V": [-45.4, -36.0, -29.4], "PBE0-D3(BJ)": [-44.1, -35.0, -28.5], "r²SCAN-D4": [-44.1, -34.9, -28.5], "ωB97M(2)": [-45.7, -36.3, -29.6], "CCSD(T)": [-45.7, -36.3, -29.6]}}}}, "simulated_growth": {"about": "Simulated every 25 °C. Growth is the metal's atoms a nm² in the last cycle, and counts from 0.15. It's unlimited, as in chemical vapour deposition, if it's over 30 or if a dose of the precursor by itself still deposits over a quarter as much after 200 to 1,900 s of it, on the shared steps, which lack any traps or routes that this cycle's add. That deposit may then still be changing, by tenfold or more. What one reactant deposits otherwise is named at about that share, and etching is a net loss of the metal. Such rates assume an endless supply of gas. Self-limited growth needn't be saturated, since the cycle may clear the residues that stop a reactant by itself. A window is where growth is self-limited, the metal's share of the deposit is within 9 at.% of the film's, the precursor doesn't go on depositing with its residues, and no foreign solid is named. One is named only if it's favoured at the end of every dose (in unlimited growth, of the precursor's), among the elements and the incomplete set of compounds, nearly all binary, that were calculated. The face also has to hold over one atom a nm² of each of its foreign elements, even if only in whole ligands, so a solid may be favoured within a window too. Of several, the one that gains most for each of its atoms is named, though another may be more stable. All four functionals put every checked deposition from a halide, a carbonyl or RuO4 too far uphill, by about half of its enthalpy's mean size, so a lack of growth, or etching, may be false even where they agree.", "doubt": "The precursor's carbon has no sink in the model's main runs, so any that stays shuts the face, and limits the growth by assumption. A lack of deposition by the precursor alone, or a window's upper end, is therefore no sign that it's stable. In the other limit, if its carbon can also become graphite with no barrier, which may be too easy, the precursor alone first goes on depositing at 525 °C in rev-vdW-DF2. Only bare C atoms and chains become graphite, so any other fragments can jam the face, and delay that by over 100 K. Near or below the simulated amounts of O*, DFT's layers rebuild the face or react, so their saturation is unsure, and a real face may go on reacting.", "rev-vdW-DF2": {"outcomes": {"50 to 250 °C": "no growth of Mo, with solid C favoured", "275 to 300 °C": "no growth of Mo, with solid MoC favoured", "325 to 400 °C": "no growth of Mo, with solid MoO2 favoured", "425 to 500 °C": "no growth of Mo", "525 to 650 °C": "self-limited growth"}, "°C": [100, 150, 200, 250, 300, 350, 400], "Mo in a cycle": [0, 0, 0, 0, 0.006, 0, 0.0056], "Mo from the precursor alone, with no sink for its carbon": [0, 0, 0, 0, 0, 0, 0], "Mo from the precursor alone, if its residues can form solids, and its carbon graphite, with no barrier": [0.0064, 0, 0, 0, 0, 0, 0], "C left in broken ligands by its first dose": [9.6, 9.5, 8.9, 8.9, 8.8, 8.6, 8.3], "at_400_°C_where_the_cycles_give_no_growth": {"left_on_each_nm2": {"O*": 14, "N*": 8.0}, "most_limiting_step": "2 N* → N2*, in the dose and purge of H2O. Its barrier on the bare face is 2.59 eV. Made ten times faster both ways, it raises the growth a few cycles later from 0.0056 to 0.031, the most of 30 tried that pile up no residue. Over the last 20 of 200 more cycles the mean growth is 0.031 with that haste, and 0.0056 without."}}, "r²SCAN+rVV10": {"outcomes": {"50 °C": "no growth of Mo, with solid MoO2 favoured", "75 to 175 °C": "no growth of Mo, with solid C favoured", "200 to 225 °C": "no growth of Mo, with solid MoO2 favoured", "250 to 275 °C": "no growth of Mo, with solid C favoured", "300 to 325 °C": "no growth of Mo, with solid MoC favoured", "350 to 475 °C": "no growth of Mo, with solid MoO2 favoured", "500 to 550 °C": "no growth of Mo", "575 to 650 °C": "self-limited growth"}, "°C": [100, 150, 200, 250, 300, 350, 400], "Mo in a cycle": [0, 0, 0, 0, 0, 0, 0], "Mo from the precursor alone, with no sink for its carbon": [0, 0, 0, 0, 0, 0, 0], "Mo from the precursor alone, if its residues can form solids, and its carbon graphite, with no barrier": [0, 0, 0, 0, 0, 0, 0], "C left in broken ligands by its first dose": [8.2, 11, 9.1, 8.9, 8.9, 8.8, 8.7], "at_400_°C_where_the_cycles_give_no_growth": {"left_on_each_nm2": {"O*": 14, "N*": 8.0}, "most_limiting_step": "2 N* → N2*, in the dose and purge of H2O. Its barrier on the bare face is 2.78 eV. Made ten times faster both ways, it raises the growth a few cycles later from 0.00036 to 0.0025, the most of 28 tried that pile up no residue. Over the last 20 of 200 more cycles the mean growth is 0.0026 with that haste, and 0.00036 without."}}, "optB88-vdW": {"outcomes": {"50 to 300 °C": "no growth of Mo, with solid C favoured", "325 to 425 °C": "no growth of Mo, with solid MoO2 favoured", "450 to 500 °C": "no growth of Mo", "525 to 650 °C": "self-limited growth"}, "°C": [100, 150, 200, 250, 300, 350, 400], "Mo in a cycle": [0, 0, 0, 0, 0.0065, 0, 0.0059], "Mo from the precursor alone, with no sink for its carbon": [0, 0, 0, 0, 0, 0, 0], "Mo from the precursor alone, if its residues can form solids, and its carbon graphite, with no barrier": [0.027, 0, 0, 0, 0, 0, 0], "C left in broken ligands by its first dose": [10, 9.2, 8.9, 8.9, 8.8, 8.6, 8.1], "at_400_°C_where_the_cycles_give_no_growth": {"left_on_each_nm2": {"O*": 14, "N*": 8.0}, "most_limiting_step": "2 N* → N2*, in the dose and purge of H2O. Its barrier on the bare face is 2.63 eV. Made ten times faster both ways, it raises the growth a few cycles later from 0.0059 to 0.032, the most of 27 tried that pile up no residue. Over the last 20 of 200 more cycles the mean growth is 0.032 with that haste, and 0.0059 without."}}, "RPBE": {"outcomes": {"50 to 350 °C": "no growth of Mo, with solid Mo2C favoured", "375 to 550 °C": "no growth of Mo, with solid Mo4O11 favoured", "575 to 650 °C": "no growth of Mo"}, "°C": [100, 150, 200, 250, 300, 350, 400], "Mo in a cycle": [0, 0, 0, 0, 0, 0, 0], "Mo from the precursor alone, with no sink for its carbon": [0, 0, 0, 0, 0, 0, 0], "Mo from the precursor alone, if its residues can form solids, and its carbon graphite, with no barrier": [0, 0, 0, 0, 0, 0, 0], "C left in broken ligands by its first dose": [2.9, 2.5, 2.5, 2.6, 2.0, 1.5, 1.1], "at_400_°C_where_the_cycles_give_no_growth": {"left_on_each_nm2": {"O*": 14, "N*": 3.6}, "most_limiting_step": "The face is still slowly filling with N, of which the doses remove less than they bring."}}, "rev-vdW-DF2, if every adsorbate crowds every other": {"50 °C": "no growth of Mo, with solid MoC favoured", "75 to 250 °C": "no growth of Mo, with solid C favoured", "275 to 650 °C": "no growth of Mo, with solid MoO2 favoured"}}, "one_simulated_cycle": {"about": "Cycle 18 of rev-vdW-DF2's simulation at 525 °C, on each nm². Only the largest amounts are given.", "doses": [{"dose": "Mo(N(CH3)2)4", "gases_given_off_less_taken_up": {"H2(g)": 2.2, "CO(g)": 0.89, "N2(g)": 0.36, "Mo(N(CH3)2)4(g)": -0.18, "CO2(g)": 0.014}, "left_after_its_purge": {"O*": 13, "N*": 6.8, "C*": 0.32, "C2*": 0.12}}, {"dose": "H2O", "gases_given_off_less_taken_up": {"H2(g)": 1.7, "H2O(g)": -1.7, "CO(g)": 0.29, "CO2(g)": 0.27}, "left_after_its_purge": {"O*": 14, "N*": 6.8}}]}, "simulated_window_up_to_400_°C": {"rev-vdW-DF2": "none", "r²SCAN+rVV10": "none", "optB88-vdW": "none", "RPBE": "none", "agreement": "No functional has one.", "rev-vdW-DF2, if every adsorbate crowds every other": "none", "solids_within_a_cycle": "At 525 °C rev-vdW-DF2 favours solid MoC after Mo(N(CH3)2)4, by 0.30 eV an atom; and MoO2 after H2O, by 0.85 eV an atom. The model keeps such atoms on top, for another dose to remove, so a real film may be less pure, or that solid."}}